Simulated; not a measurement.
{"formula": "GeO2", "space_group": "P3_121", "property": "point defect", "of": {"defect": "S on O's site"}, "method": {"name": "HSE06 supercell at one k-point, with the atoms relaxed from where r²SCAN left them after a search in PBEsol, and corrected for its size, with r²SCAN's changes of energy in a larger supercell of 162 atoms", "program": "VASP 6.6.1, with our DFT code for the band gap and the permittivities, and pydefect 0.10.1 for the correction", "known_error": "This sort of defect wasn't checked systematically, but donors' levels deeper than 0.1 eV were 0.3 eV from measured ones on average, and anion vacancies' 0.5 eV; those tests had no larger supercell and no relaxation in the hybrid."}, "notes": ["Charges from +4 to −2 were calculated, in a supercell of 72 atoms whose images lie 10.0 Å apart. There, at one mean-value k-point, away from Γ, VASP relaxed 41 defect structures with PBEsol, and then, with r²SCAN, the best at each charge that the defect held. A relaxation stops, often at its first step in the second functional, once it is predicted to gain under 4 meV more in the first or 8 meV in the second, and that gain is counted. One that runs out of steps may have up to 50 meV left. The size correction (after Kumagai and Oba) uses a static permittivity of 5.9 to 6.0 by axis.", "The remaining notes are on the crystal's structure and ground state.", "A real form can lie above another if it is made at high pressure or temperature. DFT can also misrank two forms, as r²SCAN puts rutile above anatase, and hcp Co above bcc.", "The gap in r²SCAN is typically 20 to 30% too narrow, by our tests."], "caution": "Some of these results are doubtful; see the notes after them.", "structure": {"cell": {"a": 4.988, "c": 5.676}, "sites": [["Ge", "3a", 0.4511, 0, "1/3"], ["O", "6c", 0.093, 0.6969, 0.4233]], "relaxed_in": "r²SCAN", "starting_structure": "a measured one from the Crystallography Open Database"}, "values": {"host_band_gap_eV": 5.59, "stable_charges": [4, 2, 1, 0], "further_charges_may_be_stable": true, "transition_levels": [{"charges": "+4/+2", "above_valence_band_eV": 1.5, "below_conduction_band_eV": 4.09}, {"charges": "+2/+1", "above_valence_band_eV": 1.56, "below_conduction_band_eV": 4.04}, {"charges": "+1/0", "above_valence_band_eV": 1.58, "below_conduction_band_eV": 4.01}]}, "ground_state": {"method": "r²SCAN", "program": "our DFT code", "energy_above_hull_meV_per_atom": 58, "magnetic_order": "none"}, "notes_on_the_results": {"notes": ["VASP then relaxed the perfect cell and five of the defect's structures in HSE06, on the same lattice. The perfect cell's atoms moved by up to 0.02 Å, which gained 0.11 eV, and the defect's structures were given the same moves beforehand. The valence-band top is the perfect cell's highest level, moved by r²SCAN's step from its k-point to the true top. The gap of 5.59 eV is HSE06's by our DFT code on r²SCAN's structure, plus the 0.13 eV by which relaxing widened it at the cell's k-point.", "With r²SCAN, VASP also relaxed the states that are stable or nearly so in a larger supercell, of 162 atoms whose images lie 14.3 Å apart, and corrected them likewise. That changed their energies by +0.97 eV at +4, +0.29 eV at +3, +0.06 eV at +2, −0.01 eV at +1 and −0.05 eV at 0. HSE06 wasn't run in that cell, and its energies at those charges are given the same changes.", "As the Fermi level rises through the gap, the defect's charge goes from +4 to +2, then +1, then 0. (+4/+2) lies 1.50 eV above the valence-band top and 4.09 eV below the conduction-band bottom. It takes more than one electron at once, but there the charge +3 lies 0.09 eV higher, so near that a negative U isn't shown. (+2/+1) lies 1.56 eV above the valence-band top and 4.04 eV below the conduction-band bottom. (+1/0) lies 1.58 eV above the valence-band top and 4.01 eV below the conduction-band bottom. No negative state was found to be stable in the gap.", "Counting from the valence-band top, the study from r²SCAN's energies, in HSE06's gap of 5.46 eV on r²SCAN's structure, has (+4/+3) at 1.22 eV; (+3/+1) at 1.34 eV; (+1/0) at 1.70 eV.", "At a charge of 0, it has 2 Ge at 2.16 Å, where O had 2 Ge at 1.74 Å, and lies 0.6 Å off the site. At a charge of +1, with one unpaired electron and 73% of the atoms' spin on one S, it has 2 Ge at 2.26 Å, where O had 2 Ge at 1.74 Å, and lies 0.6 Å off the site. At a charge of +2, it has 1 O at 1.59 Å, where O had 2 Ge at 1.74 Å, and lies 0.7 Å off the site, and one Ge atom has moved 1.4 Å off its site. At a charge of +4, it has 2 O at 1.56 to 1.74 Å, where O had 2 Ge at 1.74 Å, and lies 2.5 Å off the site, and 2 Ge atoms have moved 1.3 to 1.5 Å off their sites.", "The defect's own relaxation in HSE06 gained 0.08 eV at +4, 0.06 eV at +3, 0.02 eV at +2, 0.01 eV at +1 and 0.01 eV at 0.", "The following capture's numbers are only for information, and aren't settled, since one of its two states isn't counted as stable. At a charge of +4 the defect can capture an electron from the conduction-band bottom, which frees 4.00 eV. The atoms then rearrange, by 31.9 amu^½ Å in mass-weighted distance, and give 1.87 eV to phonons, so the emission peaks at 2.13 eV. An atom moves by 1.5 Å or more, so that distance is too long if a like site lies nearer. By the forces that set off that motion, the phonons' mean energy is 12 meV, and so the Huang–Rhys factor is 160. That makes the band 0.35 eV wide at half its height in the cold, and 0.74 eV at 300 K. The two states' parabolas cross 0.60 eV up, which is the classical barrier to capture without light. Any error in HSE06's gap passes into these energies. This capture is at the level (+4/+3), 1.60 eV above the valence-band top and 4.00 eV below the conduction-band bottom. That isn't among the levels above, since the state at a charge of +3 misses being stable by 0.09 eV where it comes nearest. In that state, with one unpaired electron and 63% of the atoms' spin on one S, it has 1 O at 1.53 Å, where O had 2 Ge at 1.74 Å, and lies 1.3 Å off the site, and 2 Ge atoms have moved 1.3 to 1.4 Å off their sites.", "At a charge of +4 at least one starting structure didn't settle, or rearranged the whole cell, and is left out.", "No charge more positive than +4 was calculated, though it may reach one, so a level may be missing. At a charge of +4 it has moved so far that it is really an interstitial beside a vacancy. An electron that might trap itself beside it wasn't sought. Only the nearest neighbours are listed, so longer bonds may be left out.", "The charge +1 is stable by only 0.01 eV, which is within this method's error, so it may not be stable at all. HSE06 often makes so wide a gap too narrow, by a few tenths of an eV or, in the widest, by over 2 eV, so levels may lie further from one edge or both than is given, and one just inside the true gap may be missed.", "The remaining notes are on the crystal's structure and ground state.", "The crystal lies 58 meV per atom above another structure of this formula, one from the Materials Project in space group P4_2/mnm."]}, "run_times": {"this_property": ["Our DFT code, r²SCAN single point (9 atoms, 100 k-points): 4 s on 4 vCPUs (AMD EPYC).", "Our DFT code, HSE06 single point with band energies (9 atoms, 4×4×4 k-mesh, bands at 3 k-points): 20 s on 16 vCPUs (AMD EPYC).", "Our DFT code, r²SCAN single point with band energies (9 atoms, 144 k-points, bands at 4 k-points): 5 s on 4 vCPUs (AMD EPYC).", "Our DFT code, r²SCAN DFPT Γ-point phonons, permittivity and Born charges with their ground state (9 atoms, 100 k-points, 100-point k-mesh for the density and further k-points of its own for the field's response): 9 s on 16 vCPUs (AMD EPYC).", "pydefect, finite-size charge corrections, 54 runs: 2 to 3 s each on 4 vCPUs, summing to 2.2 min.", "Its runs, timed or not, include those on the perfect crystal, and the semilocal search for the defect's structures."]}}